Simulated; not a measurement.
{"property": "binding of a point defect to a dislocation", "host": "SiC", "host_structure": "4H", "dislocation": "threading edge (a-type) dislocation", "burgers_vector": "1/3⟨11-20⟩, 3.08 Å long", "line": "[0001]", "glide_plane": "{1-100}", "form": "a bonding from a further search", "defect": "Sn in place of Si", "series": ["Substitutes for Si, and its vacancy, at the threading edge (a-type) dislocation in 4H-SiC, by defect", "Sn in place of Si at the dislocations of 4H-SiC, by dislocation"], "definition": "The defect's energy in the perfect crystal less that at its best place found at the core, each over the same cell without it, so that a positive value means attraction. The defect is defined by the atoms added and removed, and may take any shape. The main value has the Fermi level at the middle of each method's own gap, and on each side the charge that HSE06 makes stable there, among those found. The cores' own bands keep their filling.", "cell": "A periodic cell of 480 atoms, 10.1 Å long along the line, has two straight dislocations of opposite sign. Each lies 14 Å from the nearest other, and the cell was strained to cancel its mean stress, except along the line. One dislocation takes the defect.", "method": "Plane-wave PAW DFT in our DFT code, at 0 K, with no vibrations or spin–orbit coupling. Every run has a cutoff of 330 eV (the middle of its fade, and below the program's default for many elements) and Gaussian smearing of 0.01 eV. r²SCAN relaxed the structures, at its own lattice. The values in HSE06 and a dielectric-dependent r²SCAN hybrid (15.1% exact exchange, which is 1/ε∞ in r²SCAN) are single points on those. Each supercell's energy follows our DFT code's search for lower electronic states, magnetic ones included. The reference is a perfect supercell of 480 atoms with the same length along the line. Forces are under 0.02 eV/Å, at the k-point (¼, ¼, ¼). Charged cells have Kumagai and Oba's correction, with r²SCAN's static permittivity (a mean of 10.0), and the two cells are aligned by the potential at the atoms farthest from the cores. A charge counts only where our own test finds its carriers bound to the defect, and not spread through the cell or along a core. A carrier that only a hybrid's own relaxation would trap is missed.", "search": "At the core the learned potential PET-MAD made 74 relaxations, from unlike sites and from random leaps. At each charge of the main search another learned potential relaxed 54 starts. DFT relaxed 16 structures: the lowest of those and some sites picked for their strain or bonding, and at other charges its own lowest and some with a bond opened. The perfect crystal was searched likewise, with 6 in DFT.", "known_errors": "This kind of calculation missed its small check against measurements. In Si, r²SCAN binds neutral O 44% and neutral B 90% more strongly than measured, and neutral Au 53% more weakly, though measurements average over sites. A weaker check of sites, mostly against images of nitride alloys, passed with 9 of 10: in eight cases in GaN, AlN and diamond (four from one experiment) r²SCAN puts the solute on the observed side of the core, as its size alone would, and in GaN it picks the dislocation that gathers more Al, but not the one that gathers more Mg. Binding energies in other hosts, and the charge levels, are unchecked. In 15 repeats, a cell with 1.8 times the atoms changed r²SCAN's binding by 0.025 eV (3%) on average, and by up to 0.08 eV (20%) for a charged dopant in GaAs. In 5, a longer line changed it by 0.016 eV (1%) on average. In 29 random cases, two searches from different seeds, one twice as wide and neither with exchanges of atoms, gave main values within 0.05 eV in 25. For a vacancy and an interstitial in SiC they differed by 0.6 and 0.7 eV (19 and 66%). In 6 cases the energy at some charge differed by over 0.1 eV, so the other charges and the levels are less sure. On 67 bindings in 14 semiconductors, r²SCAN in VASP differed by 0.024 eV (2%) on average, and at most by 0.18 eV (43%), for Cu in InP. That leaves out five in which VASP ended in another spin state, and those in which it gave no value. In 58 tests of r²SCAN, PBEsol and RPBE on small cells, these settings gave forces within 0.5% of those at 600 eV with the default cores.", "doubts": ["Some of these results are doubtful; see the notes after them."], "charge": {"at_the_core": 0, "in_the_perfect_crystal": 0}, "binding_energy_eV": {"r²SCAN": 2.47, "HSE06": 2.4, "dielectric-dependent r²SCAN hybrid": 2.37}, "agreement": "All find attraction. They span 0.10 eV, or 4% of their mean size.", "by_charge": {"+2": {"r²SCAN at the core": "leaves holes in a band", "r²SCAN in the perfect crystal": "leaves holes in a band"}, "+1": {"r²SCAN at the core": "4 C at 2.12–2.52 Å, 1.0 μB, but not stable while the clean core is neutral, so the core itself may hold these carriers", "r²SCAN in the perfect crystal": "not calculated"}, "0": {"r²SCAN at the core": "4 C at 2.13–2.43 Å, 0.0 μB", "r²SCAN in the perfect crystal": "4 C at 2.09 Å, 0.0 μB", "binding_eV": {"r²SCAN": 2.47, "HSE06": 2.4}}, "−1": {"r²SCAN at the core": "4 C + 1 Si at 2.14–2.65 Å, 1.0 μB, but not stable while the clean core is neutral, so the core itself may hold these carriers", "r²SCAN in the perfect crystal": "not calculated"}, "−2": {"r²SCAN at the core": "5 C + 1 Si at 2.25–2.81 Å, 0.0 μB, but not stable while the clean core is neutral, so the core itself may hold these carriers", "r²SCAN in the perfect crystal": "leaves electrons in a band"}}, "charge_levels": {"about": "Transitions between the charges that count, in eV above the perfect crystal's valence edge, so with no shallow, hydrogen-like ones. HSE06 has only the charges that r²SCAN makes stable in or near its gap, at the core or in the crystal. The core's are given only within the window in which the clean core stays neutral, as judged by the clean array's bands and by opening or forming a bond to trap two carriers, with like trials of one. Here it's narrowed by a deeper trap, which separate runs found by relaxing a guest's charged form without the guest.", "r²SCAN": {"crystal's_gap": 2.61, "in_the_perfect_crystal": "none found", "window": [0.69, 1.22], "at_the_core": "none found", "binding_eV_with_the_Fermi_level_at_the_window's_ends": [2.47, 2.47]}, "HSE06": {"crystal's_gap": 3.14, "in_the_perfect_crystal": "none found", "window": [0.97, 1.71], "at_the_core": "none found", "binding_eV_with_the_Fermi_level_at_the_window's_ends": [2.4, 2.4]}}, "by_place": {"about": "r²SCAN's binding at each unlike place that it relaxed, with the charge 0 there and in the perfect crystal. The crystal has hexagonal and cubic sites, and the reference is the lower, so a place of the other sort includes their difference.", "columns": ["x from the core's middle (Å)", "y", "the clean site's volume (% over the crystal's)", "nearest atoms", "binding (eV)"], "rows": [[0.5, -0.7, 36.3, "4 C at 2.13–2.43 Å", 2.47], [-1.3, 0.0, 27.3, "5 C at 2.19–2.57 Å", 1.91], [-5.7, 8.9, 0.4, "4 C at 2.08–2.09 Å", -0.12, "between the dislocations"], [1.4, 1.0, 13.6, "3 C + 1 Si at 2.02–2.33 Å", -0.5], [-1.1, 2.8, -9.8, "4 C at 2.01–2.07 Å", -1.33]]}, "structures_in_r²SCAN": {"about": "Of the main states. Atoms are given in Å from the guest, with z along the line, and at the core y normal to {1-100}. The crystal's nearest neighbours are 1.89 Å apart. A Löwdin charge depends on its basis, and suits only a comparison of the two places.", "clean_core": {"period_ang": 10.08, "in_10.08_ang_of_line": {"rings_of_3_4_5_or_7_atoms": {"4": 1, "5": 2, "7": 2}, "atoms_without_their_four_usual_neighbours": {"C bonded to 1 C and 3 Si": 2, "C bonded to 3 Si": 3, "Si bonded to 3 C": 3, "Si bonded to 3 C and 1 Si": 2}}, "shortest_and_longest_bonds_ang": {"Si–C": [1.74, 2.07], "Si–Si": [2.21, 2.21], "C–C": [1.63, 1.63]}, "least_and_greatest_bond_angle_deg": [81, 135]}, "at_the_core": {"ang_from_the_core's_middle": 0.8, "side": "away from the extra half-plane (stretched)", "clean_site's_Voronoi_volume_percent_over_the_crystal's": 36.3, "clean_site's_neighbours": {"C": 3}, "electron's_potential_energy_at_the_clean_site_over_the_far_atoms'_eV": -0.25, "nearest_atoms": "4 C at 2.13–2.43 Å", "ang_off_its_site": 0.71, "host_atoms_that_moved_over_0.3_bonds": 1, "Lowdin_charge_e": 0.9, "moment_added_to_the_cell_muB": 0.0, "atoms": ["Sn 0.00 0.00 0.00", "C 0.08 -0.14 2.13", "C 0.01 -2.13 -0.67", "C 2.18 0.72 -0.66", "C -2.23 0.73 -0.65", "Si -0.08 2.90 0.08", "Si 0.03 -2.00 2.56", "Si 0.01 -2.02 -2.54", "C -0.08 2.76 1.80", "Si 2.06 0.66 -2.51", "Si 2.08 0.66 2.52", "Si -2.11 0.66 -2.51", "Si -1.59 -2.99 0.00"]}, "in_the_perfect_crystal": {"nearest_atoms": "4 C at 2.09 Å", "ang_off_its_site": 0.01, "host_atoms_that_moved_over_0.3_bonds": 0, "Lowdin_charge_e": 1.09, "moment_added_to_the_cell_muB": 0.0, "relaxation_volume_from_the_cell's_pressure_ang3": 9.6, "atoms": ["Sn 0.00 0.00 0.00", "C 0.00 1.97 -0.70", "C -1.71 -0.99 -0.70", "C 1.71 -0.99 -0.70", "C 0.00 0.00 2.09", "Si 3.13 -0.01 -0.01", "Si -3.13 -0.01 -0.01", "Si 1.57 -2.70 -0.01", "Si 1.55 2.72 -0.01", "Si -1.58 -2.70 -0.01", "Si -1.55 2.72 -0.01", "Si 1.56 -0.90 2.56", "Si 0.00 1.80 2.56", "Si -1.56 -0.90 2.56", "Si 0.00 1.82 -2.55", "Si 1.57 -0.91 -2.55", "Si -1.57 -0.91 -2.55"]}}, "notes_on_the_results": {"doubts": ["In r²SCAN the clean cell would itself take up charge at that Fermi level, so the neutral line isn't the true reference there.", "The cell's two cores are bonded differently, and the defect's has more dangling bonds than the other, so a better rebuilt core would probably bind less."]}, "run_times": ["r²SCAN relaxation of the host alone in the dipole's cell, with a search for lower electronic states, in our DFT code (480 atoms): 604 s on 16 vCPUs (AMD EPYC).", "a search of a defect's sites and shapes, with the learned potential PET-MAD, 2 runs (480 atoms): 198 to 294 s each on 16 vCPUs (Intel Xeon).", "r²SCAN relaxation of the defect in the dipole's cell, with a search for lower electronic states, in our DFT code, 16 runs (480 atoms): 17 to 62 s each on one H100.", "relaxations with a learned potential, and not DFT, 8 runs (480 atoms): 3 to 12 s each on one shared H100.", "r²SCAN relaxation of the host after the guest has left, in the dipole's cell, with a search for lower electronic states, in our DFT code, 4 runs (480 atoms): 23 to 30 s each on one H100.", "HSE06 single point of the defect in the dipole's cell, with a search for lower electronic states, in our DFT code, 4 runs (480 atoms): 24 to 31 s each on one H100.", "HSE06 single point of the host alone in the dipole's cell, with a search for lower electronic states, in our DFT code (480 atoms): 24 s on one H200.", "r²SCAN relaxation of carriers that the clean core traps, in the dipole's cell, with a search for lower electronic states, in our DFT code, 13 runs (480 atoms): 650 to 3,974 s each on 16 vCPUs (AMD EPYC, Intel Xeon).", "HSE06 single point of carriers that the clean core traps, in the dipole's cell, with a search for lower electronic states, in our DFT code, 2 runs (480 atoms): 26 to 27 s each on one H200.", "HSE06 single point of carriers that the clean core traps, in the dipole's cell, with a search for lower electronic states, in our DFT code, 4 runs (480 atoms): 965 to 1,802 s each on 16 vCPUs (AMD EPYC, AMD EPYC 9755, Intel Xeon).", "r²SCAN relaxation of the host after the guest has left, in the dipole's cell, with a search for lower electronic states, in our DFT code (480 atoms): 831 s on 16 vCPUs (Intel Xeon).", "dielectric-dependent r²SCAN hybrid single point of the defect in the dipole's cell, with a search for lower electronic states, in our DFT code (480 atoms): 34 s on one H100.", "dielectric-dependent r²SCAN hybrid single point of the host alone in the dipole's cell, with a search for lower electronic states, in our DFT code (480 atoms): 31 s on one H200.", "r²SCAN relaxation of the host alone in the perfect supercell, with a search for lower electronic states, in our DFT code (480 atoms): 204 s on 16 vCPUs (AMD EPYC).", "r²SCAN relaxation of the defect in the perfect supercell, with a search for lower electronic states, in our DFT code, 6 runs (480 atoms): 16 to 25 s each on one H100.", "HSE06 single point of the defect in the perfect supercell, with a search for lower electronic states, in our DFT code (480 atoms): 29 s on one H100.", "HSE06 single point of the host alone in the perfect supercell, with a search for lower electronic states, in our DFT code (480 atoms): 27 s on one H100.", "dielectric-dependent r²SCAN hybrid single point of the defect in the perfect supercell, with a search for lower electronic states, in our DFT code (480 atoms): 32 s on one H100.", "dielectric-dependent r²SCAN hybrid single point of the host alone in the perfect supercell, with a search for lower electronic states, in our DFT code (480 atoms): 33 s on one H100."]}